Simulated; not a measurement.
{"formula": "NiTeSe2", "space_group": "P2_1", "property": "effective masses", "method": {"name": "r²SCAN+rVV10 without spin–orbit coupling or phonons, as the bare bands' conductivity masses, averaged over each edge's carriers at 300 K", "program": "The DFT code and BoltzTraP2 26.3.1", "known_error": "We have no test on the edges of a gap that may lie between d levels, whose masses depend strongly on the functional."}, "notes": ["The layers lie in the bc plane.", "A carrier's mass is the harmonic mean over directions.", "The distance to the next band is the least at one k-point, among the states within 0.1 eV of the edge.", "Spin–orbit coupling on its heavy atoms can change the masses markedly.", "Coordinates of k are in the reciprocal axes of the conventional cell.", "The remaining notes are on the crystal's structure and ground state.", "Without spin–orbit coupling, a narrow gap in r²SCAN+rVV10 of a compound of Sb, Te, Hg or Tl can be too wide as well as too narrow."], "caution": "Some of these results are doubtful; see the notes after them.", "values": {"electron_mass_mₑ": 0.5, "electron_masses_by_direction_mₑ": {"along b": 0.3, "at 17° from c": 0.45, "at 17° from the normal to the bc plane": 2.2}, "electron_mass_within_layers_mₑ": 0.37, "electron_density_of_states_mass_mₑ": 1.8, "effective_density_of_conduction_states_at_300_K_per_cm3": 6.2e+19, "conduction_bottom_at": "near k = (0.23, 0.42, −0.16)", "distance_to_the_next_conduction_band_eV": 0.0, "hole_mass_mₑ": 1.4, "hole_masses_by_direction_mₑ": {"at 14° from the normal to the bc plane": 0.72, "along b": 2.0, "at 14° from c": 3.1}, "hole_mass_within_layers_mₑ": 2.3, "hole_density_of_states_mass_mₑ": 2.0, "effective_density_of_valence_states_at_300_K_per_cm3": 7e+19, "valence_top_at": "zone-boundary point k = (0, 0, 0.5)", "distance_to_the_next_valence_band_eV": 0.41}, "structure": {"cell": {"a": 4.519, "b": 6.06, "c": 7.27, "beta": 110.92}, "sites": [["Ni", "2a", 0.0899, 0, 0.3342], ["Te", "2a", 0.2104, 0.6532, 0.2095], ["Se", "2a", 0.135, 0.3494, 0.4635], ["Se", "2a", 0.3059, 0.1011, 0.097]], "relaxed_in": "r²SCAN+rVV10", "starting_structure": "a calculated one from the Alexandria database"}, "ground_state": {"method": "r²SCAN+rVV10", "program": "dft", "energy_above_hull_meV_per_atom": 113, "magnetic_order": "none"}, "notes_on_the_results": {"notes": ["HSE06 puts the valence top near k = (0.5, 0.33, −0.5), so the holes' masses may differ from these.", "The gap of these bands, 0.47 eV, is well under HSE06's with spin–orbit coupling, 1.27, but HSE06 can overstate the gaps of such compounds, so either may be the nearer."]}, "run_times": {"this_property": ["r²SCAN+rVV10 single point with band energies, 5 runs (8 atoms, 144 k-points): from 8 s (bands at 84 k-points) to 26 s (bands at 320 k-points) on 16 vCPUs (AMD EPYC), summing to 81 s.", "r²SCAN+rVV10 single point with band energies (8 atoms, 144 k-points, bands at 2 k-points): 21 s on 4 vCPUs (AMD EPYC).", "BoltzTraP2, band interpolation and Boltzmann transport (8 atoms, 4 bands, 566 irreducible k-points): 7 s on 4 vCPUs (AMD EPYC).", "Together these used 23 vCPU-minutes."]}}